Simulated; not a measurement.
{"formula": "Cu2MoS4", "space_group": "P-42m", "property": "electric field gradients and quadrupole couplings", "method": {"name": "r²SCAN+rVV10", "program": "dft", "known_error": "In our tests on 74 crystals, 83 quadrupole couplings of various elements lay typically 10% from the measured ones, and within 25% four times in five, though small ones can be far off."}, "notes": ["The gradients are for atoms at rest. Vzz is the tensor's principal value of largest size. A coupling is the size of eQVzz/h, for the isotope's tabulated quadrupole moment Q (Stone, IAEA, INDC(NDS)-0833, 2021).", "The remaining notes are on the crystal's structure and ground state.", "r²SCAN+rVV10 puts Cu's and Ag's filled d levels too high, so such a compound's gap is typically 0.6 to 1.1 eV too narrow, and can close."], "caution": "Some of these results are doubtful; see the notes after them.", "values": {"sites": {"Cu": {"Vzz_1e21_V_per_m2": 1.63, "asymmetry": 0.99, "isotope": "63Cu", "quadrupole_coupling_size_MHz": 8.68, "highest_NQR_line_MHz": 4.99}, "Mo": {"Vzz_1e21_V_per_m2": 2.99, "asymmetry": 0.0, "isotope": "95Mo", "quadrupole_coupling_size_MHz": 1.59, "highest_NQR_line_MHz": 0.477}, "S": {"Vzz_1e21_V_per_m2": 3.43, "asymmetry": 0.92, "isotope": "33S", "quadrupole_coupling_size_MHz": 5.75, "highest_NQR_line_MHz": 3.26}}}, "structure": {"cell": {"a": 5.36, "c": 5.166}, "sites": [["Cu", "2e", 0.5, 0, 0], ["Mo", "1a", 0, 0, 0], ["S", "4n", 0.2404, 0.2404, 0.2494]], "relaxed_in": "r²SCAN+rVV10", "starting_structure": "a calculated one from the Alexandria database"}, "ground_state": {"method": "r²SCAN+rVV10", "program": "dft", "energy_above_hull_meV_per_atom": 75, "magnetic_order": "none"}, "notes_on_the_results": {"notes": ["By Löwdin's projections, Cu's d orbitals hold 9.66 electrons, and dxy + dx²−y² − (dxz + dyz)/2 − dz² is −0.01, with z along the axis of Vzz. These counts move charge from anions to cations, so they compare only between sites with like neighbours, and to about 0.03 electron. A positive imbalance makes Vzz more positive, but uneven p orbitals, which aren't counted, often outweigh it.", "Where the asymmetry is near 1, Vzz's sign and axis say little.", "The remaining notes are on the crystal's structure and ground state.", "Another structure of this formula, one built by analogy with a form of Cu₂WS₄, in space group I-42m, lies 7 meV per atom below the crystal."]}, "run_times": {"this_property": ["r²SCAN+rVV10 single point with electric field gradients (7 atoms, 250 k-points): 12 s on 4 vCPUs (AMD EPYC).", "r²SCAN+rVV10 single point (7 atoms, 250 k-points): 16 s on 4 vCPUs (AMD EPYC).", "Together these used 1.9 vCPU-minutes."]}}